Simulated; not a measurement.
{"formula": "YNi2RuGa4", "space_group": "R-3m", "property": "Bader charges", "method": {"name": "r²SCAN, with Bader's analysis of the density", "program": "our DFT code", "known_error": "In our tests on over 100 crystals, our DFT code's and VASP's mean charges of an element differed by 0.01 e in the median, and by about 0.3 e at most, in perchlorates, where our DFT code's match a calculation with all the electrons."}, "notes": ["Sites are numbered by element in the order of the structure's list, and are given only where an element's atoms differ by 0.05 e or more.", "A Bader charge is not an oxidation state: in a salt it's usually smaller, and in an alloy it also counts how the atoms share the space.", "Our own script averages the atoms' charges, and gives any maximum of the density on a bond between two like atoms of a non-metal or metalloid to those atoms.", "Electrons between the atoms, as in an electride, count as an atom's unless the density has a maximum there."], "values": {"mean_charges_e": {"Y": 1.66, "Ni": -0.45, "Ru": -0.69, "Ga": -0.02}, "charges_of_unlike_sites_e": {"Ga1": 0.39, "Ga2": -0.43}, "mean_basin_volumes_Å3": {"Y": 16.8, "Ni": 14.4, "Ru": 16.2, "Ga": 15.8}}, "structure": {"cell": {"a": 4.056, "c": 26.279}, "sites": [["Y", "3a", 0, 0, 0], ["Ni", "6c", 0, 0, 0.2321], ["Ru", "3b", 0, 0, 0.5], ["Ga", "6c", 0, 0, 0.13], ["Ga", "6c", 0, 0, 0.4028]], "relaxed_in": "r²SCAN", "starting_structure": "a calculated one from the Alexandria database"}, "ground_state": {"method": "r²SCAN", "program": "our DFT code", "energy_above_hull_meV_per_atom": 77, "magnetic_order": "none"}, "run_times": {"this_property": ["Our DFT code, r²SCAN single point with Bader charges (8 atoms, 800 k-points): 67 s on 4 vCPUs (Intel Xeon)."]}}